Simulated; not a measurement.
{"fragment": "AlH(CH3)2I", "formula": "AlC2H7I", "face": "γ-TiAl(110)", "about": "Part of a network of reactions for the thermal atomic layer deposition of TiAl on itself. The slab was cut from the crystal at rev-vdW-DF2's lattice (a = 2.808, c = 4.064 Å), and is 8.4 Å thick, with its lowest 57% of atoms held and Al outermost. Its indices are those of the usual four-atom cell, whose a is √2 times that one. In rev-vdW-DF2 it had the lowest surface energy, by only 1 to 3%, of 8 endings of 5 low-index faces that aren't polar, each in its smallest cell, at chemical potentials midway between those of the film's equilibria with its two neighbouring solids. In rev-vdW-DF2's tests of this slab with Cl, CO and an adatom, a finer k-mesh than the energies' moved an energy of adsorption by up to 0.02 eV (1.3%), a wider cell (where the site was the same) by 0.02 eV (1.4%), and more held layers by 0.09 eV (6.0%), where the percentages are of those energies' mean size. The film is taken to be this form of the crystal, though it may grow in another, or be amorphous. The clean slab has no moment in rev-vdW-DF2, but r²SCAN+rVV10 has a magnetic state that is 5 meV an atom lower, which isn't used.", "method": "Plane-wave PAW DFT. rev-vdW-DF2 made the structures and vibrations, from starts that learned potentials proposed, and r²SCAN+rVV10, optB88-vdW and RPBE are single points on those structures. optB88-vdW is close kin to rev-vdW-DF2, so their agreement shows little, and RPBE has no dispersion, so it binds large fragments too weakly. A star marks what is adsorbed. Each fragment is alone in its cell on a clean face, where a film that grows is crowded and rough. Energies are electronic, with no zero-point energy unless they say so. The slab is Al48Ti36, with its lowest 48 atoms held, in a cell of 1.37 nm² by 27.5 Å, with a dipole correction. Its k-mesh is 2×2 shifted for structures and 3×3 for energies, which are extrapolated from a Gaussian smearing of 0.2 eV. Each energy had a search for lower electronic states. rev-vdW-DF2's also tested for a magnet, and the other methods have spin only where it found one. Free molecules and solids were relaxed in rev-vdW-DF2 too, in cells and meshes of their own, and each method has one cutoff for them and the slab. Atoms count as bonded within 1.22 times the sum of their covalent radii plus 0.1 Å, and hollows of different stacking aren't told apart. Wavenumbers are with the slab held still, so by the reduced mass the stretch of a bond to one of its atoms is too low, by up to about half where that atom is much the lighter.", "search": "The learned potential PET-MAD relaxed 112 starts, which were made by docking it at random sites. It then tried 64 changes to the lowest. Another learned potential relaxed 144 more starts. DFT relaxed 6 of the proposed structures.", "known_errors": ["Against 9 binding energies of H, O and small molecules on Ru, Rh and Ir, derived from measurements, the mean absolute error was 0.33 eV (29% of the mean size) in rev-vdW-DF2, 0.49 (43%) in r²SCAN+rVV10, 0.33 (29%) in optB88-vdW and 0.29 (25%) in RPBE. In rev-vdW-DF2, all of them were too strong. RPBE's error is mostly that of NH₃ and two alkanes, which it binds too weakly or not at all. In rev-vdW-DF2, 7 differences between them of over 0.2 eV (0.61 on average) were 25% off, and 100% had the right sign. So rev-vdW-DF2 missed our pass mark (0.2 eV and 25%, with differences under 50% off and 85% right in sign). Trends between faces are barely tested. No measured case had a halogen, a precursor or a large ligand, or was on Mo or a compound.", "In all 26 whole reactions that were checked against tabulated enthalpies (of metal halides, carbonyls and RuO₄), all four methods put the way from the gaseous precursor to the film too far uphill, by a mean 1.6 to 1.9 eV a molecule (47% to 57% of the mean size). Their spread doesn't show this error, and how it's shared among the steps is unknown.", "A random 75 early fragments were searched again, about three times as hard and from another seed. In rev-vdW-DF2 that found a state over 0.1 eV lower (3% of a mean formation energy) in 6 of them, by at most 0.8 eV. The larger ones among them had had about 50 to 65 starts on PET-MAD, where later ones have 112."], "first_starts_that_became_something_else_on_PET-MAD": {"Al(CH3)2I* + H*": 30, "AlH(CH3)2* + I*": 23, "AlH(CH3)I* + CH3*": 2}, "in_rev-vdW-DF2": {"bonded": "Al to 2 Al and 2 Ti; C to 1 Al; H to 1 Al and 1 Ti; I to 2 Al and 2 Ti", "bonds_to_the_slab_Å": {"Al1–Al(s)": [2.58, 2.81], "Al1–Ti(s)": [2.7, 3.03], "C2–Al(s)": [2.16], "H10–Ti(s)": [1.89], "H10–Al(s)": [1.95], "I11–Al(s)": [2.82, 2.93], "I11–Ti(s)": [3.2, 3.24]}, "own_bonds_Å": {"Al1–C2": 2.27, "Al1–C6": 1.98, "Al1–H10": 1.9, "Al1–I11": 3.22}, "bader_charge_e": -1.77, "bader_charges_e": {"Al1": 1.27, "C2": -0.88, "C6": -0.7, "I11": -0.68}, "work_function_eV": {"clean": 4.29, "with_it": 4.03}, "d_band_centre_of_the_bonded_atoms_when_clean_eV": 1.13, "largest_move_of_a_slab_atom_Å": 0.45, "wavenumbers_cm-1": "46 49 72 80 100 122 131 166 187 209 219 261 377 542 577 614 629 647 665 707 1178 1195 1224 1381 1386 1394 1403 2903 2918 2954 2988 2996 3006", "poses_and_their_eV_above_it_on_the_structures_mesh": [["Al to 2 Al and 2 Ti; C to 1 Al; H to 1 Al and 1 Ti; I to 2 Al and 2 Ti", 0.0], ["H to 1 Al; I to 1 Al", 0.2]]}, "doubts": ["Some of these results are doubtful; see the notes after them."], "notes_on_the_results": {"doubts": ["In DFT 4 of its 6 starts didn't stay whole, and the lowest of those became Al(CH3)* + CH3* + H* + I*, so this minimum may be a high and short-lived one, whose energy is no guide to how strongly the face binds it."]}, "run_times": ["a search for a fragment's poses with the learned potential PET-MAD (95 atoms): 1,141 s on 16 vCPUs (AMD EPYC).", "relaxations with a learned potential, and not DFT (95 atoms): 28 s on one shared H100.", "rev-vdW-DF2 relaxation of a slab, 7 runs (84 to 95 atoms): 24 to 702 s each on 16 vCPUs (AMD EPYC, Intel Xeon).", "rev-vdW-DF2 single point on a slab, with a search for lower electronic states, 3 runs (84 to 95 atoms): 22 to 369 s each on 16 vCPUs (AMD EPYC).", "r²SCAN+rVV10 single point on a slab, with a search for lower electronic states, 2 runs (84 to 95 atoms): 122 to 228 s each on 16 vCPUs (AMD EPYC, Intel Xeon).", "optB88-vdW single point on a slab, with a search for lower electronic states, 2 runs (84 to 95 atoms): 37 to 161 s each on 16 vCPUs (AMD EPYC, Intel Xeon).", "RPBE single point on a slab, with a search for lower electronic states, 2 runs (84 to 95 atoms): 27 to 93 s each on 16 vCPUs (AMD EPYC, Intel Xeon).", "rev-vdW-DF2 force constants of an adsorbate by finite differences in the DFT code, 2 runs (95 atoms): 429 to 831 s each on 16 vCPUs (AMD EPYC)."]}